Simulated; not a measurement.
{"formula": "Zr3Pd4P3", "space_group": "Pnma", "property": "Bader charges", "method": {"name": "r²SCAN, with Bader's analysis of the density", "program": "our DFT code", "known_error": "In our tests on over 100 crystals, our DFT code's and VASP's mean charges of an element differed by 0.01 e in the median, and by about 0.3 e at most, in perchlorates, where our DFT code's match a calculation with all the electrons."}, "notes": ["Sites are numbered by element in the order of the structure's list, and are given only where an element's atoms differ by 0.05 e or more.", "A Bader charge is not an oxidation state: in a salt it's usually smaller, and in an alloy it also counts how the atoms share the space.", "Our own script averages the atoms' charges, and gives any maximum of the density on a bond between two like atoms of a non-metal or metalloid to those atoms.", "Electrons between the atoms, as in an electride, count as an atom's unless the density has a maximum there."], "values": {"mean_charges_e": {"Zr": 1.67, "Pd": -0.48, "P": -1.04}, "charges_of_unlike_sites_e": {"Zr1": 1.67, "Zr2": 1.73, "Zr3": 1.62, "Pd1": -0.49, "Pd2": -0.52, "Pd3": -0.45, "Pd4": -0.45, "P1": -0.96, "P2": -1.09, "P3": -1.07}, "mean_basin_volumes_Å3": {"Zr": 13.5, "Pd": 16.8, "P": 16.9}}, "structure": {"cell": {"a": 16.462, "b": 3.832, "c": 10.026}, "sites": [["Zr", "4c", 0.0485, 0.25, 0.1168], ["Zr", "4c", 0.2394, 0.25, 0.9754], ["Zr", "4c", 0.439, 0.25, 0.0891], ["Pd", "4c", 0.0813, 0.25, 0.8168], ["Pd", "4c", 0.1284, 0.25, 0.382], ["Pd", "4c", 0.2935, 0.25, 0.2643], ["Pd", "4c", 0.3239, 0.25, 0.6885], ["P", "4c", 0.1775, 0.25, 0.61], ["P", "4c", 0.3858, 0.25, 0.4624], ["P", "4c", 0.4548, 0.25, 0.8194]], "relaxed_in": "r²SCAN", "starting_structure": "a measured one from the Crystallography Open Database"}, "ground_state": {"method": "r²SCAN", "program": "our DFT code", "energy_above_hull_meV_per_atom": 0, "magnetic_order": "none"}, "run_times": {"this_property": ["Our DFT code, r²SCAN single point with Bader charges (40 atoms, 168 k-points): 70 s on 16 vCPUs (AMD EPYC)."]}}